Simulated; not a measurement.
{"formula": "Mg3MnNi2", "space_group": "Fd-3m", "property": "magnetic moments under pressure", "method": {"name": "r²SCAN, from cells of slightly less and more volume with the shape and atoms relaxed, at 0 K", "program": "dft", "known_error": "In our tests of r²SCAN on three strongly magnetic metals, the net moment's fall with pressure was within 12% of the measured one in two of them, but three times too small in YFe₂, and in 29 crystals whose d ln m/d ln V was 1 or more, another meta-GGA found no magnetic order in half, and typically differed by a factor of two in the rest."}, "notes": ["The remaining notes are on the crystal's structure and ground state.", "r²SCAN can give a metal moments that are too large, or that the real one lacks, and can choose the wrong order."], "caution": "The crystal's structure or ground state is in some doubt; see the notes after the results.", "values": {"log_moment_slope_with_log_volume": 1.01, "hydrostatic_bulk_modulus_GPa": 74.8}, "structure": {"origin_choice": 2, "cell": {"a": 11.458}, "sites": [["Mg", "48f", 0.4255, 0.125, 0.125], ["Mn", "16c", 0, 0, 0], ["Ni", "32e", 0.2048, 0.2048, 0.2048]], "relaxed_in": "r²SCAN", "starting_structure": "a calculated one from the Materials Project"}, "ground_state": {"method": "r²SCAN", "program": "dft", "energy_above_hull_meV_per_atom": 0, "magnetic_order": "ferromagnetic", "kind_of_order_is_decided_in_this_method": false}, "notes_on_the_results": {"notes": ["With 2% less and more volume (steps of 0.02 in ln V), and the shape and atoms relaxed, in the same magnetic order, the pressure changes by +1.57 and −1.42 GPa, which is a bulk modulus of 74.8 GPa.", "The integral of the spin density's size, which is 0.87 μB per atom, changes by −1.99% when squeezed and by +2.05% when stretched, so d ln m/d ln V is 1.01. The net moment changes by −0.086 and +0.095 μB per formula unit.", "The remaining notes are on the crystal's structure and ground state.", "The magnetic order is undecided, since the lowest states are too close to rank with confidence."]}, "run_times": {"this_property": ["r²SCAN relaxation in a fixed cell, 3 runs (24 atoms, 6×6×6 k-mesh, spin-polarised): from 42 s (4 steps) to 49 s (3 steps) on 16 vCPUs (AMD EPYC), summing to 2.2 min."]}}